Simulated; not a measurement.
{"property": "adsorption energy", "adsorbate": "Ti(NMe2)4", "adsorbate_name": "tetrakis(dimethylamido)titanium", "adsorbate_formula": "C8H24N4Ti", "surface": "bare rutile TiO₂(110)", "series": ["Adsorption of compounds of Ti on bare rutile TiO₂(110), changing the ligands", "Adsorption of the compounds M(NMe2)4 on bare rutile TiO₂(110), changing the central atom M", "Adsorption of Ti(NMe2)4 on rutile TiO₂(110), changing how the surface is ended"], "definition": "The energy of the slab with one adsorbate, less those of the relaxed clean slab and the free adsorbate, so that a negative one means binding. It has no zero-point, thermal or spin–orbit term.", "method": "Plane-wave PAW DFT, with a dipole correction and Gaussian smearing of 0.01 eV, extrapolated to none. r²SCAN+rVV10 relaxed the slabs at a cutoff of 570 eV with a shifted 2×2 mesh. rev-vdW-DF2, RPBE-D3, HSE06-D3 and ωB97M-V are self-consistent single points on those structures, at 510 eV (570 for ωB97M-V). D3 is the dftd3 library's, with zero damping for RPBE and Becke–Johnson damping for HSE06. The free adsorbate is in a box, at Γ, relaxed from a conformer that the learned potential OrbMol chose. The DFT code's cutoffs are the middle of a smooth edge, and its single points have its search for lower electronic states. The slab's runs have no spin, and that with the adsorbate was tested for a magnetic state.", "slab": "The slab was cut from the bulk crystal, with 3 trilayers, of which the lowest is held. Its back has split water, which stands in for the crystal below. Its cell has 78 O, 12 H and 36 Ti, and one adsorbate on one side, which is 0.87 per nm².", "search": "The learned potential PET-MAD with D3 and another learned potential proposed poses from 240 starts and 48 further moves. DFT took a few steps in 13 trials, and went on to relax 5. The search was for the whole molecule, and didn't look for its reactions, whose products may lie much lower. Starts were put in contact, so a barrier may lie between the gas and a structure here.", "known_errors": "Against 25 measured energies of small molecules on bare MgO, TiO₂ and ZnO, r²SCAN+rVV10 passed our check. It missed them by 0.12 eV on average (20% of their mean), always binding too strongly, and changes between like cases by 0.08 eV (23%). The other methods' errors in the energies were 9% in rev-vdW-DF2, 17% in RPBE-D3, 24% in HSE06-D3 and 19% in ωB97M-V. None of those adsorbates had Ti, so this case counts as unchecked. In 76 adsorptions of molecules on silicon and, less often, its oxide and nitride, mostly weak ones, the mean differences from our values corrected to CCSD(T) were 8% (0.05 eV) for r²SCAN+rVV10, 10% for rev-vdW-DF2, 12% for ωB97M-V, 15% for RPBE-D3 and 17% for HSE06-D3. In 70 random cases, two searches that were at least as thorough as this one differed by over 0.05 eV in five (by up to 1.2 eV, or about 50%), and in a sixth only one of them found a minimum with the molecule whole. So a lower structure is missed in a few per cent or more. In 25 cases, 1.3 to 2 times the area moved the energy by 0.02 eV on average (1%), and 0.19 at most. In 27 cases on nine crystalline faces, a slab half as thick again moved it by 0.01 eV on average (1%) and 0.08 at most, but on rutile TiO₂(110) the thickness moved it by up to 0.3 eV (12%).", "notes": ["Binding on this face swings with the number of layers. On the bare slab, split water is bound about 0.1 eV (8%) more strongly than the mean for six and seven layers, and NH₃ within 2% of it. The slab's highest filled level lies in its lower half, about 0.3 eV inside the upper half's gap."], "doubts": ["Some of these results are doubtful; see the notes after them."], "adsorption_energy_eV": {"r²SCAN+rVV10": -1.47, "rev-vdW-DF2": -1.09, "RPBE-D3": -1.35, "HSE06-D3": -1.62, "ωB97M-V": -1.55}, "agreement": "The 5 functionals agree on the sign. They span 0.53 eV, or 36% of r²SCAN+rVV10's value.", "lower_product_from_another_start": {"about": "So in r²SCAN+rVV10 the whole adsorbate is at best metastable. The barrier to this wasn't calculated and may be high, and other products may lie lower.", "binding": "It is split into C6H18N3Ti (bonded to the surface's O and Ti) and C2H6N (bonded to the surface's Ti). Within the adsorbate 1 Ti–N bond opened. Within the slab 1 Ti–O bond opened.", "energy_from_the_same_zero_eV": {"r²SCAN+rVV10": -3.46, "rev-vdW-DF2": -2.86, "RPBE-D3": -2.94, "HSE06-D3": -3.68, "ωB97M-V": -3.64}}, "in_r²SCAN+rVV10": {"geometry": {"about": "A bond here is a distance within 0.4 Å of the sum of two covalent radii, or 0.3 Å with H.", "binding": "1 of its N is bonded to 1 Ti of the surface; its Ti is bonded to 1 O of the surface.", "bonds_to_the_surface": {"adsorbate N (which had bonds to 2 C and 1 Ti) to surface Ti (which had bonds to 5 O)": {"ang": [2.09], "bond_index_ICOBI": [0.66]}, "adsorbate Ti (which had bonds to 4 N) to surface O (which had bonds to 2 Ti)": {"ang": [2.18], "bond_index_ICOBI": [0.31]}}, "height_of_its_lowest_N_over_the_outermost_O_ang": 1.07, "its_most_changed_bonds_free_and_adsorbed_ang": {"Ti–N": [[1.913, 2.31], [1.913, 1.996], [1.913, 1.878], [1.913, 1.912]], "C–N": [[1.442, 1.486], [1.447, 1.48], [1.447, 1.461], [1.442, 1.451]], "C–H": [[1.1, 1.089], [1.1, 1.09], [1.094, 1.085], [1.101, 1.093]]}, "angles_free_and_adsorbed_deg": {"at its bonded N": [[112.5, 117.9, 129.5], [97.0, 109.6, 110.9]]}, "largest_move_in_the_slab_but_for_H_ang": {"Ti": 0.47}, "shortest_distance_to_its_periodic_images_ang": 3.89}, "parts_of_the_energy_eV": {"straining_the_slab": 1.46, "straining_the_adsorbate": 2.15, "between_its_periodic_images_without_the_slab": -0.03, "joining_the_two_in_those_shapes": -5.05}, "rVV10's_term_within_the_whole_eV": -0.95, "bader_charges_e": {"net_on_the_adsorbate's_atoms": 0.27, "at_its_closest_bonds_before_and_after": {"adsorbate N (which had bonds to 2 C and 1 Ti)": [-1.22, -1.19], "surface Ti (which had bonds to 5 O)": [2.33, 2.32], "adsorbate Ti (which had bonds to 4 N)": [2.07, 2.09], "surface O (which had bonds to 2 Ti)": [-1.04, -1.21]}}, "dipole_of_the_free_adsorbate_debye": 0.01, "shift_of_the_vacuum_level_on_adsorption_eV": -1.09, "other_relaxed_structures": [{"binding": "1 of its N is bonded to 1 Ti of the surface.", "closest_bonds": ["adsorbate N (which had bonds to 2 C and 1 Ti) to surface Ti (which had bonds to 5 O), 2.20 Å"], "energy_from_the_same_zero_eV": -1.41}], "structure": {"about": "In Å, from the slab's nearest atom, with z along the outward normal.", "cell_ang": [[10.972, 0.0, 0.0], [3.312, 10.46, 0.0], [0.0, 0.0, 34.0]], "adsorbate": ["Ti 1.31 -1.84 3.10", "C 1.51 0.95 2.39", "N 0.42 0.01 2.05", "C -0.85 0.40 2.73", "H 1.22 1.99 2.20", "H 1.80 0.89 3.44", "H 2.41 0.69 1.83", "H -0.81 0.19 3.79", "H -1.68 -0.17 2.31", "H -1.07 1.46 2.57", "C 4.00 -1.36 4.35", "N 3.15 -2.18 3.51", "C 3.91 -3.27 2.95", "H 4.80 -0.90 3.75", "H 3.43 -0.56 4.82", "H 4.47 -1.96 5.14", "H 3.30 -3.86 2.27", "H 4.28 -3.93 3.75", "H 4.78 -2.90 2.39", "C 0.88 0.26 5.53", "N 0.95 -1.04 4.89", "C 1.10 -2.00 5.98", "H 0.62 1.07 4.85", "H 1.83 0.53 6.02", "H 0.12 0.26 6.32", "H 1.17 -3.02 5.61", "H 2.01 -1.80 6.56", "H 0.26 -1.94 6.68", "C 0.77 -4.79 3.64", "N 0.36 -3.43 3.43", "C -1.05 -3.23 3.68", "H 1.85 -4.90 3.50", "H 0.54 -5.12 4.66", "H 0.25 -5.47 2.95", "H -1.36 -2.21 3.43", "H -1.65 -3.92 3.06", "H -1.29 -3.40 4.74"], "nearest_atoms_of_the_slab": ["Ti 0.00 0.00 0.00", "O 1.73 -2.38 1.03", "O -2.05 2.74 0.98", "O 1.85 -0.01 -0.30", "O -0.59 -4.28 0.95", "O 4.14 -0.75 0.97", "O 0.35 1.95 -0.11", "O -2.02 0.22 -0.10", "Ti 2.23 1.90 -0.48", "O 4.16 -3.26 -0.16", "O 4.17 1.75 -0.13", "O 0.35 4.46 0.98", "O 1.82 -5.00 -0.07", "O -0.64 -1.80 -0.09", "Ti 3.73 -5.15 -0.46", "Ti 3.04 -1.64 -0.16", "Ti 6.10 -3.37 -0.47", "Ti -2.52 -1.58 -0.46", "O -4.41 0.98 0.99", "O 2.73 3.72 -0.13", "O 6.55 -1.52 -0.09", "Ti -1.82 -5.11 -0.12", "Ti -0.84 3.58 -0.10", "Ti -3.21 1.83 -0.10", "O -2.98 -3.49 -0.14", "O 5.62 -5.22 -0.11", "Ti 0.59 -3.42 -0.11", "Ti 5.37 0.14 -0.09"]}}, "orbital_levels_from_the_vacuum_eV": {"about": "A thin slab's edges differ from a thick crystal's, and may be those of either face. An empty level within 1.2 eV of the vacuum is left out.", "r²SCAN+rVV10": {"clean_slab_over_the_whole_zone": {"highest_filled": -7.53, "lowest_empty": -5.3}, "free_adsorbate": {"highest_filled": -4.76, "lowest_empty": -1.29}, "clean_slab_on_the_mesh": {"highest_filled": -7.59, "lowest_empty": -5.22}, "with_the_adsorbate_on_the_mesh": {"highest_filled": -4.62, "lowest_empty": -4.09, "shares_of_those_on_the_adsorbate": [0.98, 0.0]}}, "HSE06": {"clean_slab_over_the_whole_zone": {"highest_filled": -8.26, "lowest_empty": -4.88}, "free_adsorbate": {"highest_filled": -5.4}, "clean_slab_on_the_mesh": {"highest_filled": -8.33, "lowest_empty": -4.82}, "with_the_adsorbate_on_the_mesh": {"highest_filled": -5.19, "lowest_empty": -3.77, "shares_of_those_on_the_adsorbate": [0.98, 0.0]}}}, "notes_on_the_results": {"doubts": ["It counts as whole, but has 1 Ti–N bond stretched by over 18%, and so has gone part of the way to a reaction."]}, "runs_below": "They are those on the slab with its adsorbate, and any that ran out of memory. The references' had like inputs, and are left out with their warnings. The first steps were stopped after six on purpose, which the DFT code can call a failure.", "run_times": ["run in the DFT code that needed more memory: 79 s on 8 vCPUs (AMD EPYC).", "relaxations with a learned potential, and not DFT (163 atoms): 64 s on one shared H100.", "search for poses with the learned potential PET-MAD-S 1.6.0 and D3 (163 atoms): 2,855 s on 16 vCPUs (Intel Xeon).", "r²SCAN+rVV10 first steps from several poses in the DFT code, 4 runs (163 atoms): 826 to 2,278 s each on 8 vCPUs (AMD EPYC).", "r²SCAN+rVV10 relaxation, 5 runs (163 atoms): 1,159 to 4,643 s each on 8 vCPUs (AMD EPYC, Intel Xeon).", "r²SCAN+rVV10 single point, 3 runs (163 atoms): 804 to 1,389 s each on 16 vCPUs (AMD EPYC, Intel Xeon).", "rev-vdW-DF2 and RPBE single points, 2 runs (163 atoms): 173 to 254 s each on 8 vCPUs (Intel Xeon).", "HSE06 single point, 2 runs (163 atoms): 1,195 to 1,436 s each on 16 vCPUs (AMD EPYC).", "run in the DFT code that needed more memory, 2 runs: 2,155 to 4,794 s each on 16 vCPUs (AMD EPYC, Intel Xeon).", "ωB97M-V single point, 2 runs (163 atoms): 2,276 to 2,638 s each on 32 vCPUs (AMD EPYC)."]}